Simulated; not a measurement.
{"formula": "CsKHfSe3", "space_group": "C2/c", "property": "refractive index and optical absorption", "method": {"name": "r²SCAN+rVV10 by independent particles, moved to HSE06's gap, without excitons, local fields, phonons or spin–orbit coupling", "program": "dft", "known_error": "In our tests on 54 crystals with direct gaps over 1.2 eV, it missed the refractive index measured below the gap by 3% on average, while Abbe numbers were about a quarter too high, and absorption near the edge was often only half the measured."}, "notes": ["The onsets share the error of HSE06's gap. In our tests on 150 semiconductors to which it gave 1 to 4 eV, HSE06 missed the measured gap by 0.3 eV on average, and was up to about 1 eV too narrow in ionic ones.", "Coordinates of k are in the reciprocal axes of the conventional cell.", "The remaining notes are on the crystal's structure and ground state.", "The gap in r²SCAN+rVV10 is typically 20 to 30% too narrow, by our tests."], "structure": {"cell": {"a": 7.632, "b": 15.467, "c": 7.136, "beta": 104.04}, "sites": [["Cs", "4e", 0, 0.2541, 0.25], ["K", "4e", 0, 0.5911, 0.25], ["Hf", "4e", 0, 0.9532, 0.25], ["Se", "4e", 0, 0.7927, 0.25], ["Se", "8f", 0.2215, 0.0435, 0.5063]], "relaxed_in": "r²SCAN+rVV10", "starting_structure": "a calculated one from the Alexandria database"}, "values": {"refractive_index_at_long_wavelengths": 2.18, "electronic_permittivity": 4.74, "refractive_index_at_589_nm": 2.34, "refractive_index_at_589_nm_by_polarisation": {"nearly perpendicular to the bc plane": 2.17, "along b": 2.36, "at 8° from c": 2.48}, "birefringence_at_long_wavelengths": 0.2, "birefringence_at_589_nm": 0.305, "abbe_number": 7.7, "onset_of_direct_absorption_at_1_per_μm_eV": 2.8, "onset_above_band_gap_eV": 0.18, "onset_of_direct_absorption_at_10_per_μm_eV": 3.24, "direct_absorption_at_589_nm_per_μm": 0, "efficiency_of_an_ideal_solar_cell_0.5_μm_thick_by_direct_absorption_percent": 6.6}, "ground_state": {"method": "r²SCAN+rVV10", "program": "dft", "energy_above_hull_meV_per_atom": 24, "magnetic_order": "none"}, "notes_on_the_results": {"notes": ["Every transition is moved up by 0.54 eV, which makes the least direct gap 2.80 eV, as in HSE06. The band gap in HSE06 is 2.61 eV, and without phonons nothing is absorbed between the two.", "The transition across r²SCAN+rVV10's least direct gap, at the zone-boundary point k = (0, 1, 0), is weak: its Kane energy 2|p|²/m is 0.46 eV, as a mean over polarisations. The first transition at that point whose mean Kane energy is 1 eV or more lies 1.68 eV higher.", "Some polarisation reaches 1 per μm at 2.80 eV, and at 3.02 eV all of them do, a spread of 0.23 eV. The first polarisation lies at 28° from c and the last along a, 74° apart.", "Up to 10 eV, the mean ε₂, smoothed by 0.1 eV, has peaks of 4.9 at 4.7 eV and 5.4 at 7.2 eV.", "Sunlight (AM1.5G) offers 4.9 mA/cm² above the band gap of 2.61 eV, of which a film 500 nm thick on a mirror, with no reflection at its front, absorbs 3.1 by direct transitions. With only the radiative loss of a perfect absorber with that gap, a film's efficiency would be 6.6%."]}, "run_times": {"this_property": ["HSE06 single point with band energies (12 atoms, 24 k-points, bands at 4 k-points): 41 s on 16 vCPUs (Intel Xeon).", "r²SCAN+rVV10 single point with independent-particle optics (12 atoms, 45 k-points, 173 bands, k·p interpolation between the k-points): 2.1 min on 4 vCPUs (Intel Xeon).", "r²SCAN+rVV10 single point with independent-particle optics (12 atoms, 45 k-points, 1 k-point for the optics, 35 empty bands): 65 s on 4 vCPUs (Intel Xeon).", "Together these used 24 vCPU-minutes."]}}